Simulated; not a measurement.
{"formula": "Fe2Ni5Ir2", "space_group": "C2/m", "property": "Bader charges", "method": {"name": "r²SCAN, with Bader's analysis of the density", "program": "our DFT code", "known_error": "In our tests on over 100 crystals, our DFT code's and VASP's mean charges of an element differed by 0.01 e in the median, and by about 0.3 e at most, in perchlorates, where our DFT code's match a calculation with all the electrons."}, "notes": ["Sites are numbered by element in the order of the structure's list, and are given only where an element's atoms differ by 0.05 e or more.", "A Bader charge is not an oxidation state: in a salt it's usually smaller, and in an alloy it also counts how the atoms share the space.", "Our own script averages the atoms' charges, and gives any maximum of the density on a bond between two like atoms of a non-metal or metalloid to those atoms.", "Electrons between the atoms, as in an electride, count as an atom's unless the density has a maximum there.", "The values leave out spin–orbit coupling.", "The remaining notes are on the crystal's structure and ground state.", "r²SCAN puts the magnetic metals Cr, Fe and Co too low in energy beside many of their compounds, so one that has been made can seem unstable, most of all where that element is among its competing phases.", "r²SCAN can give a metal moments that are too large, or that the real one lacks, and can choose the wrong order."], "structure": {"cell": {"a": 13.275, "b": 2.617, "c": 6.342, "beta": 103.59}, "sites": [["Fe", "4i", 0.3439, 0, 0.0073], ["Ni", "2a", 0, 0, 0], ["Ni", "4i", 0.0713, 0, 0.6661], ["Ni", "4i", 0.4135, 0, 0.672], ["Ir", "4i", 0.2582, 0, 0.3231]], "relaxed_in": "r²SCAN", "starting_structure": "a calculated one from the Alexandria database"}, "values": {"mean_charges_e": {"Fe": 0.56, "Ni": 0.0, "Ir": -0.55}, "charges_of_unlike_sites_e": {"Ni1": -0.15, "Ni2": -0.01, "Ni3": 0.08}, "mean_basin_volumes_Å3": {"Fe": 10.1, "Ni": 11.0, "Ir": 16.0}}, "ground_state": {"method": "r²SCAN", "program": "our DFT code", "energy_above_hull_meV_per_atom": 94, "magnetic_order": "ferromagnetic"}, "run_times": {"this_property": ["Our DFT code, r²SCAN single point with Bader charges (9 atoms, 960 k-points, spin-polarised): 1.7 min on 16 vCPUs (Intel Xeon)."]}}